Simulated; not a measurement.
{"formula": "MgMnP4O12", "space_group": "C2/c", "property": "orbital make-up of the electronic states", "method": {"name": "r²SCAN+U (U = 1.7 eV on Mn), with Löwdin's projections of the states", "program": "our DFT code", "known_error": "In our tests on eleven compounds of Cr to Ni, VASP's U, which acts on other orbitals than our DFT code's, gave the d states 1 to 9 points more of the valence edge, in one made the lowest empty state another band's, and moved the d states' centre up by up to 0.4 eV and the anion's p down by up to 0.6 in the five where those were compared, while another choice of orbitals often changes a share by 10 to 60% of itself."}, "notes": ["Our DFT code projects the states on free atoms' orbitals, made orthogonal by Löwdin's method, and our own script averages over energy, so counts and shares are approximate.", "A shell's centre is the mean energy of the middle 80% of its filled states, over all its element's atoms, and its marks are the means around their 10% and 90% points. Its count includes its share of the bonds, so a formally empty shell has one too.", "Energies are from the valence-band top, and states are counted down to −12 eV. A shell may have gaps between its marks, so its centre is a mean and needn't be a level. Weight in a distant band can pull a mark far out, and the centre too.", "The U lowers the filled states of the shell that it acts on and raises the empty ones, so these figures depend on its size.", "The shares of the highest filled and the lowest empty state are means over any states that are degenerate with them. Those within 0.3 eV can differ, since a flatter band nearby can outweigh that state.", "The remaining notes are on the crystal's structure and ground state.", "In our tests on oxides of divalent Mn or Ni, the gap in r²SCAN with a U was mostly too narrow, by up to 1.8 eV.", "r²SCAN+U can choose the wrong magnetic order, or give one to a crystal that really has none."], "caution": "Some of these results are doubtful; see the notes after them.", "values": {"filled_shells": {"Mn 3d": {"electrons_per_atom": 5.2, "centre_eV": -1.77, "lower_mark_eV": -4.9, "upper_mark_eV": -0.1}, "P 3p": {"electrons_per_atom": 1.1, "centre_eV": -7.02, "lower_mark_eV": -11.1, "upper_mark_eV": -3.2}, "O 2p": {"electrons_per_atom": 5.0, "centre_eV": -4.37, "lower_mark_eV": -8.2, "upper_mark_eV": -2.0}}, "shares_within_0.3_eV_of_the_valence_band_top_percent": {"Mn 3d": 64, "O 2p": 29, "P 3p": 1, "the rest": 6}, "shares_within_0.3_eV_of_the_conduction_band_bottom_percent": {"Mn 3d": 6, "O 2p": 4, "P 3p": 1, "the rest": 89}, "shares_of_the_highest_filled_state_percent": {"Mn 3d": 65, "O 2p": 27, "P 3p": 1, "the rest": 7}, "shares_of_the_lowest_empty_state_percent": {"O 2p": 3, "Mn 3d": 2, "the rest": 94}}, "structure": {"cell": {"a": 11.94, "b": 8.323, "c": 10.236, "beta": 119.55}, "sites": [["Mg", "4e", 0, 0.546, 0.25], ["Mn", "4c", 0.25, 0.25, 0], ["P", "8f", 0.0098, 0.2404, 0.4796], ["P", "8f", 0.1966, 0.0107, 0.6925], ["O", "8f", 0.0281, 0.378, 0.4025], ["O", "8f", 0.0416, 0.2669, 0.9139], ["O", "8f", 0.0785, 0.1095, 0.1434], ["O", "8f", 0.1433, 0.1463, 0.5652], ["O", "8f", 0.1987, 0.4273, 0.8228], ["O", "8f", 0.2285, 0.077, 0.84]], "relaxed_in": "r²SCAN+U (U = 1.7 eV on Mn)", "starting_structure": "a calculated one from the Materials Project"}, "ground_state": {"method": "r²SCAN+U", "program": "our DFT code", "energy_above_hull_meV_per_atom": 5, "magnetic_order": "antiferromagnetic"}, "notes_on_the_results": {"notes": ["What a shell has below the lowest energy that is counted, as in the 2s bands of N, O and F, is left out, so its count can be short. That limit may run through a band here, so the marks and centres of P 3p may depend on it.", "The rest of the states lies in shells that aren't named, such as most elements' outer s, or in no orbital, as between the atoms. At the conduction-band bottom it is so large that the named shells are a poor description. Most metals' empty p shells aren't projected on, so their neighbours' counts and shares take in part of that weight."]}, "run_times": {"this_property": ["Our DFT code, r²SCAN+U single point with density of states (36 atoms, 4×4×4 k-mesh, 9×9×9 k-mesh for the density of states, spin-polarised): 6.3 min on 16 vCPUs (AMD EPYC)."]}}